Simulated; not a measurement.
{"formula": "Cs2RbIn9", "space_group": "I-4m2", "property": "spin–orbit splittings at the band edges", "method": {"name": "r²SCAN with spin–orbit coupling", "program": "dft", "known_error": "In our tests on 11 semiconductors with no atom heavier than tellurium, r²SCAN's split-off energies were typically 5% under the measured ones (in Carrier and Wei, arXiv:cond-mat/0403409), while its gaps are usually too narrow, and its spin splittings have had only one test against measurement (Sakano et al., arXiv:1205.3005)."}, "notes": ["The bands, and so the gap, were made self-consistent with spin–orbit coupling, with no atom moved.", "Coordinates of k are in the reciprocal axes of the conventional cell."], "caution": "The crystal's structure or ground state is in some doubt; see the notes after the results.", "values": {"r²SCAN_gap_without_the_coupling_eV": 0.17, "r²SCAN_gap_with_the_coupling_eV": 0.15, "valence_top_at": "near k = (0.4, 0.01, 0.99)", "conduction_bottom_at": "near k = (0.37, 0.37, 0.99)", "valence_spin_splitting_meV": 55, "conduction_spin_splitting_meV": 21}, "structure": {"cell": {"a": 7.134, "c": 16.744}, "sites": [["Cs", "4e", 0, 0, 0.1231], ["Rb", "2c", 0, 0.5, 0.25], ["In", "2d", 0, 0.5, 0.75], ["In", "8i", 0.1958, 0, 0.3581], ["In", "8i", 0.2938, 0, 0.5296]], "relaxed_in": "r²SCAN", "starting_structure": "a guess, made by putting other elements into another crystal's structure, and relaxing or resizing it with learned potentials"}, "ground_state": {"method": "r²SCAN", "program": "dft", "energy_above_hull_meV_per_atom": 2, "magnetic_order": "none"}, "notes_on_the_results": {"notes": ["Without the coupling, neither edge is a threefold level that lies clear of the other bands, so no split-off energy is given.", "Spins at the valence edge: the band's two branches lie 55 meV apart. The edge is a valley away from the k-points at which time reversal makes them meet, so it has no linear coefficient. Of such points the band comes nearest to the edge at the zone-boundary point k = (0.5, 0, 0.5), 331 meV lower, near which its branches part by 2αk, with α of 0.44 eV Å along [1 0 −1] and next to nothing across it.", "Spins at the conduction edge: the band's two branches lie 21 meV apart. The edge lies 0.162 Å⁻¹ from the zone-boundary point k = (0.5, 0.5, 0), where time reversal makes them meet, and 170 meV lower than the band there. That is more than the splitting, so the edge has been moved by something else, and no linear coefficient describes it. Close to that point the band's branches part by 2αk, with α of 0.43 eV Å along [0 0 1], 0.10 along [1 1 0], and next to nothing at right angles to both, which doesn't count as the edge's.", "The remaining notes are on the crystal's structure and ground state.", "In r²SCAN, a gap as narrow as this crystal's is often half the real one, or less."]}, "run_times": {"this_property": ["r²SCAN+SOC single point with band energies (12 atoms, 32 k-points, with a search for the band edges over many further k-points): 1.8 min on 16 vCPUs (Intel Xeon)."]}}